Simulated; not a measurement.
{"material": "amorphous La₀.₇Ta₀.₃O₁.₈ on 4H-SiC", "family": "amorphous insulators on GaN and silicon carbide", "design": {"channel": "4H-SiC", "host": "La", "guest": "Ta", "share": 0.3, "nitrogen": 0}, "what": "one cell of amorphous La₀.₇Ta₀.₃O₁.₈", "formula": "La24Ta10O61", "method": "Quenched from the melt with the learned potential PET-MAD, which also gave the vibrations, and relaxed with its cell in r²SCAN (our DFT code). The gap with vibrations is from one snapshot, so its difference from the gap at rest is noisy. A gap is at Γ. It passes over one filled level for every 20 anions, and up to as many empty ones that are spread over fewer than ten atoms. The optical permittivity is from r²SCAN in VASP.", "check_against_measurements": {"summary": "Barriers for holes were compared with 18 photoemission values from three groups, mostly of simple oxides on GaN. A change of insulator within one group's values was 0.63 eV off, against 1.03 eV for predicting no change, but among the metal oxides alone it was hardly better than predicting no change. Barriers for electrons failed the same check (1.6 eV off, no better than no change), and oxynitrides, the interface's own dipole and the other properties are unchecked.", "properties": {"barrier for holes": {"bar": "missed, with an error in a change of 0.63 eV, where 0.5 was allowed and predicting no change gives 1.03", "least_change_taken_as_resolved": "0.65 eV"}}, "failed": {"barrier for electrons": "an error in a change of 1.63 eV, against a bar of 0.50 and 1.60 for predicting no change"}}, "known_limit": "Against 12 measured cases on GaN and SiC, ten of this method's conduction edges were within about 0.8 eV, as often high as low. MgO's was about 3 eV too low, and that of an oxide of Al and Ti 1.5 eV too high. So a change in the barrier for electrons between insulators was no better than predicting none.", "caveats": ["By our own rule, a cell is partly crystallised if its cations' strongest Bragg peak is over half a perfect crystal's. Glassy ones have 0.15 to 0.4 of it, and some lie between.", "The hybrid's gaps of these glasses can miss those of real films by about 2 eV either way. Silica's is 9.9 eV against a measured 8.9 (Afanas'ev and Stesmans, 2000), and MgO's barriers on GaN are 2.3 eV for holes and 0.1 for electrons, against a measured 1.2 and 2.8 (Supardan and colleagues, 2019)."], "quench_ps": 14.1, "partly_crystallised": false, "density_g_cm3": 6.549, "optical_permittivity_zz": 3.922, "gap_ev": {"r2scan": 4.307, "hse06": 5.346, "dielectric_dependent_pbe0": 6.143, "dielectric_dependent_pbe0_with_vibrations": 5.741}, "cations": {"La": {"anions_around": 6.875, "median_bond_angstrom": 2.49}, "Ta": {"anions_around": 5.2, "median_bond_angstrom": 1.931}}, "largest_force_left_ev_angstrom": 0.028, "structure_from_learned_potential": {"lattice_angstrom": [[11.563, 0.0, 0.0], [0.0, 11.563, 0.0], [0.0, 0.0, 11.563]], "sites_fractional": [["La", 0.3262, 0.8993, 0.477], ["O", 0.759, 0.1459, 0.4771], ["La", 0.8999, 0.471, 0.0218], ["La", 0.2978, 0.5036, 0.4861], ["O", 0.7668, 0.3461, 0.6817], ["La", 0.599, 0.5623, 0.9855], ["La", 0.4619, 0.6972, 0.6776], ["O", 0.4975, 0.9092, 0.6249], ["O", 0.3573, 0.7014, 0.4985], ["O", 0.9613, 0.7036, 0.0908], ["O", 0.2437, 0.2887, 0.1713], ["O", 0.1024, 0.4377, 0.041], ["O", 0.1118, 0.8625, 0.3048], ["La", 0.5974, 0.485, 0.2876], ["O", 0.9769, 0.9841, 0.4614], ["La", 0.1414, 0.834, 0.0968], ["O", 0.7829, 0.2877, 0.0603], ["La", 0.3785, 0.3743, 0.7627], ["O", 0.6651, 0.761, 0.718], ["O", 0.2663, 0.9692, 0.9875], ["O", 0.753, 0.5712, 0.1413], ["Ta", 0.1238, 0.3325, 0.907], ["O", 0.7725, 0.8755, 0.1886], ["Ta", 0.6353, 0.2393, 0.1259], ["La", 0.7432, 0.6679, 0.4861], ["O", 0.1659, 0.3461, 0.3876], ["O", 0.4666, 0.8872, 0.3311], ["Ta", 0.4863, 0.7644, 0.2276], ["O", 0.2891, 0.3723, 0.9413], ["O", 0.1219, 0.1791, 0.9513], ["O", 0.3442, 0.2977, 0.569], ["Ta", 0.6633, 0.9125, 0.653], ["O", 0.6949, 0.8851, 0.4978], ["O", 0.2807, 0.0501, 0.6089], ["La", 0.8392, 0.1497, 0.6562], ["O", 0.6015, 0.9329, 0.9007], ["O", 0.8354, 0.9302, 0.6853], ["O", 0.9231, 0.7607, 0.5551], ["O", 0.4875, 0.1015, 0.4379], ["La", 0.9192, 0.1289, 0.0686], ["O", 0.1824, 0.098, 0.3695], ["O", 0.7448, 0.7555, 0.9986], ["La", 0.1711, 0.6833, 0.7528], ["O", 0.3241, 0.5473, 0.6872], ["O", 0.9662, 0.2813, 0.5532], ["La", 0.9755, 0.452, 0.6743], ["O", 0.4246, 0.4152, 0.3536], ["O", 0.3629, 0.1577, 0.8226], ["Ta", 0.6919, 0.4804, 0.7196], ["O", 0.4434, 0.6471, 0.9009], ["O", 0.6523, 0.0723, 0.6944], ["O", 0.1052, 0.5604, 0.5564], ["La", 0.0599, 0.695, 0.4155], ["O", 0.9619, 0.3451, 0.8757], ["O", 0.0408, 0.8456, 0.7677], ["O", 0.5574, 0.8432, 0.108], ["O", 0.0383, 0.0617, 0.6699], ["La", 0.2967, 0.5638, 0.0601], ["O", 0.8767, 0.6949, 0.3213], ["La", 0.8584, 0.7318, 0.8148], ["O", 0.5646, 0.3805, 0.0869], ["O", 0.0041, 0.5932, 0.8227], ["O", 0.3125, 0.8339, 0.7669], ["O", 0.8485, 0.9702, 0.9602], ["La", 0.8514, 0.3004, 0.3835], ["Ta", 0.7067, 0.9215, 0.0216], ["O", 0.4834, 0.1645, 0.1494], ["La", 0.3291, 0.163, 0.0207], ["Ta", 0.8238, 0.7193, 0.1695], ["O", 0.1569, 0.3419, 0.7455], ["La", 0.4146, 0.8402, 0.9448], ["O", 0.6962, 0.0761, 0.1053], ["La", 0.6581, 0.0277, 0.3547], ["La", 0.3779, 0.2297, 0.3354], ["O", 0.6606, 0.2627, 0.2809], ["O", 0.9742, 0.3606, 0.2154], ["La", 0.1542, 0.2062, 0.5565], ["O", 0.2092, 0.7015, 0.9598], ["O", 0.5654, 0.4351, 0.8178], ["O", 0.3304, 0.7677, 0.1598], ["O", 0.1754, 0.5447, 0.2514], ["O", 0.4795, 0.6017, 0.1555], ["O", 0.7634, 0.5372, 0.8687], ["Ta", 0.1323, 0.3885, 0.2353], ["O", 0.5922, 0.5458, 0.6053], ["O", 0.0698, 0.0178, 0.1466], ["O", 0.1387, 0.8331, 0.5587], ["La", 0.2003, 0.0042, 0.7904], ["Ta", 0.0517, 0.0201, 0.3152], ["La", 0.4646, 0.1254, 0.6387], ["O", 0.7595, 0.478, 0.4085], ["O", 0.9212, 0.1191, 0.276], ["O", 0.6041, 0.6901, 0.3231], ["O", 0.8168, 0.5798, 0.6595], ["Ta", 0.9945, 0.9006, 0.6107]]}, "structure_after_r2scan": {"lattice_angstrom": [[11.81, -0.211, -0.268], [-0.211, 11.57, -0.142], [-0.268, -0.142, 11.367]], "sites_fractional": [["La", 0.3176, 0.906, 0.4658], ["O", 0.7681, 0.142, 0.4716], ["La", 0.8935, 0.4581, 0.0218], ["La", 0.2908, 0.5128, 0.4764], ["O", 0.7586, 0.3458, 0.6655], ["La", 0.5993, 0.5621, 0.9834], ["La", 0.4655, 0.7076, 0.6739], ["O", 0.5032, 0.9136, 0.6176], ["O", 0.3409, 0.7102, 0.4891], ["O", 0.9651, 0.702, 0.0864], ["O", 0.2338, 0.2852, 0.1726], ["O", 0.097, 0.4313, 0.0436], ["O", 0.1433, 0.8619, 0.3072], ["La", 0.594, 0.4767, 0.2881], ["O", 0.9802, 0.9501, 0.4451], ["La", 0.1485, 0.829, 0.0947], ["O", 0.7801, 0.2766, 0.0549], ["La", 0.3717, 0.3892, 0.7628], ["O", 0.673, 0.7723, 0.7098], ["O", 0.2679, 0.9719, 0.993], ["O", 0.754, 0.5707, 0.1407], ["Ta", 0.1186, 0.3308, 0.9026], ["O", 0.7848, 0.8738, 0.1889], ["Ta", 0.6348, 0.2335, 0.1224], ["La", 0.747, 0.6697, 0.4881], ["O", 0.1612, 0.3434, 0.3889], ["O", 0.472, 0.8891, 0.3351], ["Ta", 0.4861, 0.7559, 0.2402], ["O", 0.2828, 0.3781, 0.9437], ["O", 0.1211, 0.1776, 0.9416], ["O", 0.3433, 0.3021, 0.57], ["Ta", 0.6671, 0.9188, 0.6411], ["O", 0.6923, 0.8861, 0.4845], ["O", 0.2878, 0.0548, 0.6078], ["La", 0.8439, 0.1573, 0.6604], ["O", 0.584, 0.9353, 0.919], ["O", 0.8402, 0.9417, 0.6734], ["O", 0.9268, 0.753, 0.5705], ["O", 0.4866, 0.1139, 0.4436], ["La", 0.9153, 0.1228, 0.0734], ["O", 0.1871, 0.093, 0.3745], ["O", 0.7434, 0.7536, 0.9958], ["La", 0.1714, 0.6881, 0.7438], ["O", 0.3213, 0.5579, 0.6808], ["O", 0.968, 0.2847, 0.5552], ["La", 0.9684, 0.4608, 0.6675], ["O", 0.4192, 0.4184, 0.3509], ["O", 0.3645, 0.1679, 0.8246], ["Ta", 0.6865, 0.4749, 0.7156], ["O", 0.4643, 0.6554, 0.8808], ["O", 0.6603, 0.0766, 0.6959], ["O", 0.1013, 0.566, 0.5516], ["La", 0.059, 0.7089, 0.4194], ["O", 0.9584, 0.3396, 0.8652], ["O", 0.0407, 0.8545, 0.7777], ["O", 0.566, 0.8281, 0.1244], ["O", 0.043, 0.0661, 0.6622], ["La", 0.2922, 0.5565, 0.0735], ["O", 0.8788, 0.698, 0.3214], ["La", 0.8622, 0.7303, 0.817], ["O", 0.5665, 0.372, 0.0818], ["O", 0.0064, 0.599, 0.8181], ["O", 0.3199, 0.8362, 0.7697], ["O", 0.8308, 0.9748, 0.9553], ["La", 0.8519, 0.3027, 0.3831], ["Ta", 0.7024, 0.9174, 0.0286], ["O", 0.4875, 0.1557, 0.1507], ["La", 0.3306, 0.1725, 0.0216], ["Ta", 0.8314, 0.7193, 0.1631], ["O", 0.1523, 0.3499, 0.7412], ["La", 0.4109, 0.8332, 0.9587], ["O", 0.6977, 0.069, 0.1214], ["La", 0.6407, 0.0329, 0.3493], ["La", 0.3668, 0.2327, 0.3478], ["O", 0.6653, 0.2676, 0.2791], ["O", 0.9671, 0.3676, 0.2146], ["La", 0.1537, 0.2127, 0.5607], ["O", 0.2235, 0.6942, 0.9586], ["O", 0.5662, 0.4198, 0.812], ["O", 0.3337, 0.7576, 0.1681], ["O", 0.1799, 0.5395, 0.2575], ["O", 0.48, 0.5946, 0.1495], ["O", 0.7611, 0.5318, 0.8709], ["Ta", 0.1257, 0.3851, 0.2333], ["O", 0.5875, 0.5478, 0.6067], ["O", 0.0449, 0.9887, 0.1449], ["O", 0.1401, 0.8413, 0.5747], ["La", 0.2109, 0.0026, 0.7854], ["Ta", 0.0561, 0.0121, 0.3155], ["La", 0.4708, 0.1286, 0.6496], ["O", 0.7611, 0.4794, 0.4093], ["O", 0.9517, 0.1326, 0.2824], ["O", 0.5846, 0.6756, 0.3472], ["O", 0.8099, 0.5805, 0.6651], ["Ta", 0.9927, 0.9036, 0.6177]]}, "run_times": ["r²SCAN and HSE06 on the channel's crystal in our DFT code (8 atoms): 8 s on 16 vCPUs (Intel Xeon).", "melt, quench and vibrations of the glass with PET-MAD, 6 runs (95 atoms): 2,157 to 3,503 s each on 4 vCPUs (AMD EPYC).", "r²SCAN relaxation of the glass in our DFT code, 6 runs (95 atoms): 153 to 1,189 s each on 16 vCPUs (AMD EPYC, Intel Xeon).", "levels of the glass in our DFT code, once with HSE06 and twice with dielectric-dependent PBE0, 6 runs (95 atoms): 379 to 467 s each on 16 vCPUs (AMD EPYC, Intel Xeon).", "melt and quench of the insulator on the channel with PET-MAD, 10 runs (264 atoms): 1,198 to 1,435 s each on 16 vCPUs (AMD EPYC).", "r²SCAN relaxation of the stack in our DFT code, 10 runs (360 atoms): 215 to 1,100 s each on 16 vCPUs (AMD EPYC, Intel Xeon)."]}